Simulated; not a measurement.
{"formula": "SrAu2ZnAl", "space_group": "I-4m2", "property": "relaxed structure and formation energy", "method": {"name": "r²SCAN", "program": "our DFT code", "known_error": "On alloys and other crystals with few anions or none in our tests, it missed measured formation enthalpies by 0.05 eV per atom and volumes by 1.5% on average. Its competing phases and elements may have used any of our builds. Put on one zero, their energies agreed within 0.13 meV per atom in nine of ten, but about one magnetic run in fifty ended in another state."}, "notes": ["A learned potential took the relaxation's first steps, and DFT finished it. No distortion of lower symmetry was looked for, except any that an order of spins or orbitals brings, so the crystal may be unstable against one.", "The values with spin–orbit coupling rest on a further run, with no atom moved. All the others leave it out. In our tests on six compounds, our DFT code and VASP differed by 0.01 eV per atom on average in the coupling's effect on the formation energy.", "The hull is built from a list of measured and predicted phases of these elements, in the same method. Most of those were relaxed by a learned potential and then loosely by DFT, which in a few left the potential's cell as it was.", "In our tests the cohesive energies of 22 transition metals missed by 0.4 eV per atom on average, and a compound carries its elements' errors in proportion.", "The states at the Fermi level are averaged over about 0.1 eV.", "The formation energy is relative to fcc Sr (ferromagnetic in r²SCAN, unlike the real metal; the moments lower that metal by about 8 meV per Sr atom), fcc Au, hcp Zn and fcc Al.", "Our list of phases has no other structure of this formula, so none was compared."], "structure": {"cell": {"a": 4.34, "c": 11.388}, "sites": [["Sr", "2a", 0, 0, 0], ["Au", "4e", 0, 0, 0.3753], ["Zn", "2c", 0, 0.5, 0.25], ["Al", "2d", 0, 0.5, 0.75]], "relaxed_in": "r²SCAN", "before_relaxation": {"source": "a calculated one from the Alexandria database", "space_group": "I-4m2", "cell": {"a": 4.336, "c": 11.736}, "sites": [["Sr", "2a", 0, 0, 0], ["Au", "4e", 0, 0, 0.3774], ["Zn", "2c", 0, 0.5, 0.25], ["Al", "2d", 0, 0.5, 0.75]]}}, "values": {"formation_energy_eV_per_atom": -0.622, "energy_above_hull_meV_per_atom": 10, "cohesive_energy_eV_per_atom": 3.36, "band_gap_eV": 0.0, "states_at_fermi_level_per_eV_per_atom": 0.47, "unenhanced_sommerfeld_coefficient_mJ_per_K2_per_mol_of_atoms": 1.12, "density_g_per_cm3": 8.88, "volume_Å3_per_atom": 21.45, "magnetic_order": "none", "formation_energy_with_spin_orbit_eV_per_atom": -0.646, "band_gap_with_spin_orbit_eV": 0.0, "states_at_fermi_level_with_spin_orbit_per_eV_per_atom": 0.48, "dimensions_of_bonding": 3, "is_polar": false, "nearest_neighbours_Å": {"Au–Al": 2.6, "Au–Zn": 2.6, "Sr–Au": 3.38}, "neighbours": {"Sr": "8 Au at 3.38 Å, 4 Zn at 3.58 Å and 4 Al at 3.58 Å", "Au": "2 Zn at 2.60 Å, 2 Al at 2.60 Å, 1 Au at 2.84 Å and 4 Sr at 3.38 Å", "Zn": "4 Au at 2.60 Å, 4 Al at 3.07 Å and 4 Sr at 3.58 Å [distorted cuboctahedron]", "Al": "4 Au at 2.60 Å, 4 Zn at 3.07 Å and 4 Sr at 3.58 Å [distorted cuboctahedron]"}, "lowest_mixture_of_other_formulas": [{"formula": "SrAu2Al", "space_group": "Pnma", "share_of_atoms": 0.583, "formation_energy_eV_per_atom": -0.754, "structure_is_by_analogy": true}, {"formula": "Sr4Zn51", "space_group": "R-3", "share_of_atoms": 0.186, "formation_energy_eV_per_atom": -0.219, "structure_is_from": "the Materials Project"}, {"formula": "SrAu3Al2", "space_group": "Pnma", "share_of_atoms": 0.163, "formation_energy_eV_per_atom": -0.698, "structure_is_from": "the Materials Project"}, {"formula": "SrAu2Zn2", "space_group": "I4/mmm", "share_of_atoms": 0.068, "formation_energy_eV_per_atom": -0.558, "structure_is_from": "OQMD"}], "energy_above_that_mixture_meV_per_atom": 10}, "notes_on_the_results": {"notes": ["No lower state came from starting with parallel spins."]}, "run_times": {"relaxation_and_ground_state": ["The learned potential PET-MAD, first guess at the structure, which DFT may not use (5 atoms): 9 s on 4 vCPUs (AMD EPYC).", "Our DFT code, r²SCAN single point, 5 runs (5 atoms): from 7 s (288 k-points, light settings) to 14 s (864 k-points) on 4 vCPUs (AMD EPYC), summing to 45 s.", "Our DFT code, r²SCAN relaxation (5 atoms, 400 k-points, 5 steps): 15 s on 4 vCPUs (AMD EPYC).", "Our DFT code, r²SCAN single point with band energies (5 atoms, 400 k-points, bands at 184 k-points): 19 s on 4 vCPUs (AMD EPYC).", "Our DFT code, r²SCAN single point with density of states (5 atoms, 243 k-points, 1,944-point k-mesh for the density of states): 15 s on 4 vCPUs (AMD EPYC).", "Our DFT code, r²SCAN+SOC single point with density of states (5 atoms, 243 k-points, 1,944-point k-mesh for the density of states): 17 s on 16 vCPUs (AMD EPYC).", "Together these used 11 vCPU-minutes."]}}